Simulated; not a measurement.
{"material": "amorphous Ti₀.₅Zr₀.₅O₁.₇₁N₀.₁₉ on 4H-SiC", "family": "amorphous insulators on GaN and silicon carbide", "design": {"channel": "4H-SiC", "host": "Zr", "guest": "Ti", "share": 0.5, "nitrogen": 0.1}, "what": "one cell of amorphous Ti₀.₅Zr₀.₅O₁.₇₁N₀.₁₉", "formula": "Ti17Zr17N6O59", "method": "Quenched from the melt with the learned potential PET-MAD, which also gave the vibrations, and relaxed with its cell in r²SCAN (our DFT code). The gap with vibrations is from one snapshot, so its difference from the gap at rest is noisy. A gap is at Γ. It passes over one filled level for every 20 anions, and up to as many empty ones that are spread over fewer than ten atoms. The optical permittivity is from r²SCAN in VASP.", "check_against_measurements": {"summary": "Barriers for holes were compared with 18 photoemission values from three groups, mostly of simple oxides on GaN. A change of insulator within one group's values was 0.63 eV off, against 1.03 eV for predicting no change, but among the metal oxides alone it was hardly better than predicting no change. Barriers for electrons failed the same check (1.6 eV off, no better than no change), and oxynitrides, the interface's own dipole and the other properties are unchecked.", "properties": {"barrier for holes": {"bar": "missed, with an error in a change of 0.63 eV, where 0.5 was allowed and predicting no change gives 1.03", "least_change_taken_as_resolved": "0.65 eV"}}, "failed": {"barrier for electrons": "an error in a change of 1.63 eV, against a bar of 0.50 and 1.60 for predicting no change"}}, "known_limit": "Against 12 measured cases on GaN and SiC, ten of this method's conduction edges were within about 0.8 eV, as often high as low. MgO's was about 3 eV too low, and that of an oxide of Al and Ti 1.5 eV too high. So a change in the barrier for electrons between insulators was no better than predicting none.", "caveats": ["By our own rule, a cell is partly crystallised if its cations' strongest Bragg peak is over half a perfect crystal's. Glassy ones have 0.15 to 0.4 of it, and some lie between.", "The hybrid's gaps of these glasses can miss those of real films by about 2 eV either way. Silica's is 9.9 eV against a measured 8.9 (Afanas'ev and Stesmans, 2000), and MgO's barriers on GaN are 2.3 eV for holes and 0.1 for electrons, against a measured 1.2 and 2.8 (Supardan and colleagues, 2019)."], "quench_ps": 14.1, "partly_crystallised": false, "density_g_cm3": 4.317, "optical_permittivity_zz": 4.898, "gap_ev": {"r2scan": 3.316, "hse06": 4.232, "dielectric_dependent_pbe0": 4.594, "dielectric_dependent_pbe0_with_vibrations": 4.421}, "cations": {"Ti": {"anions_around": 5.176, "median_bond_angstrom": 1.918}, "Zr": {"anions_around": 6.294, "median_bond_angstrom": 2.13}}, "largest_force_left_ev_angstrom": 0.068, "structure_from_learned_potential": {"lattice_angstrom": [[10.932, 0.0, 0.0], [0.0, 10.932, 0.0], [0.0, 0.0, 10.932]], "sites_fractional": [["O", 0.8524, 0.0901, 0.6221], ["Ti", 0.9751, 0.2799, 0.8894], ["Ti", 0.876, 0.9572, 0.2839], ["Ti", 0.4878, 0.3515, 0.7123], ["O", 0.5022, 0.4905, 0.8061], ["O", 0.1894, 0.4437, 0.4353], ["O", 0.3644, 0.389, 0.2116], ["Ti", 0.153, 0.4855, 0.8914], ["Ti", 0.3755, 0.717, 0.5384], ["Zr", 0.4056, 0.0555, 0.0754], ["O", 0.6634, 0.962, 0.5895], ["O", 0.95, 0.4881, 0.5121], ["Ti", 0.5384, 0.3242, 0.1832], ["Zr", 0.462, 0.5775, 0.9953], ["O", 0.9844, 0.4397, 0.9554], ["O", 0.2309, 0.1334, 0.1356], ["O", 0.3895, 0.2517, 0.7931], ["O", 0.1163, 0.6383, 0.9449], ["Zr", 0.4335, 0.7601, 0.2571], ["N", 0.8081, 0.7969, 0.2942], ["Zr", 0.743, 0.4591, 0.9769], ["Ti", 0.2238, 0.4028, 0.5889], ["O", 0.6214, 0.2669, 0.666], ["O", 0.9564, 0.6018, 0.7332], ["N", 0.7187, 0.7802, 0.7474], ["O", 0.7625, 0.3059, 0.4536], ["O", 0.5736, 0.985, 0.0469], ["O", 0.4986, 0.122, 0.4932], ["O", 0.5028, 0.6437, 0.5946], ["Ti", 0.6641, 0.5251, 0.4146], ["N", 0.7409, 0.0297, 0.3679], ["O", 0.977, 0.8652, 0.7256], ["Zr", 0.2079, 0.7764, 0.0283], ["O", 0.16, 0.8529, 0.8539], ["O", 0.3093, 0.6487, 0.1437], ["O", 0.8162, 0.9616, 0.8651], ["O", 0.3133, 0.0221, 0.9091], ["Ti", 0.3758, 0.0197, 0.5034], ["O", 0.801, 0.0125, 0.1389], ["O", 0.3323, 0.6564, 0.3834], ["N", 0.5788, 0.4366, 0.0607], ["O", 0.6072, 0.6623, 0.9171], ["Zr", 0.6687, 0.8567, 0.4337], ["O", 0.6869, 0.2204, 0.1798], ["O", 0.5793, 0.4156, 0.3223], ["O", 0.9964, 0.2383, 0.4696], ["Ti", 0.3518, 0.8773, 0.8044], ["O", 0.3867, 0.4002, 0.5855], ["O", 0.2905, 0.7597, 0.677], ["Ti", 0.635, 0.0461, 0.2151], ["O", 0.9916, 0.0963, 0.248], ["N", 0.1386, 0.4262, 0.1373], ["Zr", 0.8662, 0.1879, 0.1324], ["O", 0.1819, 0.5091, 0.7245], ["O", 0.8163, 0.29, 0.9771], ["O", 0.3642, 0.7528, 0.9305], ["O", 0.0495, 0.6038, 0.2637], ["O", 0.5467, 0.6759, 0.1435], ["O", 0.0774, 0.9065, 0.0699], ["Ti", 0.9877, 0.4901, 0.1504], ["O", 0.0857, 0.7175, 0.5318], ["O", 0.0588, 0.1003, 0.7755], ["O", 0.2537, 0.0309, 0.3936], ["O", 0.1779, 0.2454, 0.6286], ["O", 0.4413, 0.8596, 0.4721], ["Zr", 0.149, 0.9991, 0.2448], ["Zr", 0.2378, 0.5154, 0.2734], ["Zr", 0.6658, 0.8573, 0.9181], ["Zr", 0.953, 0.7064, 0.4051], ["O", 0.9802, 0.1349, 0.9903], ["Ti", 0.7259, 0.6893, 0.1857], ["Zr", 0.0945, 0.7233, 0.7109], ["O", 0.0316, 0.8731, 0.3314], ["Ti", 0.9889, 0.1881, 0.631], ["O", 0.4351, 0.2342, 0.0393], ["Ti", 0.8745, 0.481, 0.6671], ["O", 0.8068, 0.5572, 0.3408], ["Ti", 0.8099, 0.8966, 0.6768], ["O", 0.3144, 0.0105, 0.6646], ["O", 0.3065, 0.4688, 0.957], ["Zr", 0.2665, 0.3042, 0.0695], ["N", 0.9369, 0.3199, 0.7246], ["O", 0.8333, 0.8021, 0.5266], ["O", 0.1569, 0.2921, 0.9009], ["O", 0.7531, 0.4898, 0.8], ["O", 0.9186, 0.3521, 0.2296], ["O", 0.7543, 0.7864, 0.0611], ["Zr", 0.2477, 0.1463, 0.7768], ["O", 0.3127, 0.8926, 0.1685], ["O", 0.4879, 0.1247, 0.2334], ["O", 0.5634, 0.8943, 0.2723], ["Zr", 0.9999, 0.9653, 0.8974], ["Zr", 0.6842, 0.1474, 0.5391], ["Ti", 0.9073, 0.3606, 0.4074], ["O", 0.6011, 0.6788, 0.3697], ["O", 0.8259, 0.5663, 0.101], ["O", 0.7189, 0.532, 0.5802], ["O", 0.5082, 0.8952, 0.8075], ["Zr", 0.6308, 0.6189, 0.7307]]}, "structure_after_r2scan": {"lattice_angstrom": [[11.018, 0.156, -0.109], [0.156, 10.819, -0.172], [-0.109, -0.172, 10.954]], "sites_fractional": [["O", 0.8539, 0.0933, 0.6215], ["Ti", 0.9746, 0.2833, 0.8905], ["Ti", 0.8763, 0.9615, 0.2858], ["Ti", 0.4805, 0.35, 0.7133], ["O", 0.4939, 0.4945, 0.8038], ["O", 0.1892, 0.442, 0.4305], ["O", 0.3654, 0.3931, 0.211], ["Ti", 0.1537, 0.4824, 0.8842], ["Ti", 0.3765, 0.7172, 0.5378], ["Zr", 0.4041, 0.0516, 0.0824], ["O", 0.6654, 0.9655, 0.5937], ["O", 0.9519, 0.4835, 0.5127], ["Ti", 0.5363, 0.326, 0.1807], ["Zr", 0.458, 0.5782, 0.9939], ["O", 0.9913, 0.4442, 0.9575], ["O", 0.2307, 0.1341, 0.1391], ["O", 0.3906, 0.2482, 0.7935], ["O", 0.1198, 0.6414, 0.9327], ["Zr", 0.4345, 0.7634, 0.2599], ["N", 0.8077, 0.8012, 0.2938], ["Zr", 0.7307, 0.4669, 0.9715], ["Ti", 0.2202, 0.3953, 0.583], ["O", 0.6212, 0.2739, 0.6697], ["O", 0.9581, 0.6029, 0.7352], ["N", 0.7203, 0.7735, 0.7488], ["O", 0.7649, 0.3066, 0.4586], ["O", 0.5735, 0.9832, 0.0475], ["O", 0.4985, 0.1207, 0.4988], ["O", 0.5014, 0.6312, 0.5859], ["Ti", 0.6663, 0.5322, 0.4135], ["N", 0.7395, 0.0358, 0.3696], ["O", 0.9746, 0.8616, 0.7295], ["Zr", 0.2092, 0.7758, 0.0272], ["O", 0.163, 0.8561, 0.8537], ["O", 0.311, 0.6493, 0.1428], ["O", 0.8134, 0.9621, 0.8666], ["O", 0.3201, 0.0213, 0.9099], ["Ti", 0.3765, 0.0215, 0.5067], ["O", 0.8011, 0.0131, 0.1399], ["O", 0.3311, 0.6611, 0.3814], ["N", 0.5725, 0.4341, 0.0563], ["O", 0.615, 0.6495, 0.9209], ["Zr", 0.6701, 0.8636, 0.432], ["O", 0.6858, 0.2216, 0.1737], ["O", 0.5831, 0.4206, 0.3196], ["O", 0.0001, 0.2315, 0.4702], ["Ti", 0.3531, 0.8734, 0.8053], ["O", 0.3814, 0.3916, 0.5827], ["O", 0.2917, 0.7529, 0.678], ["Ti", 0.637, 0.0502, 0.2148], ["O", 0.988, 0.0993, 0.2465], ["N", 0.135, 0.4187, 0.1471], ["Zr", 0.8633, 0.1906, 0.1283], ["O", 0.1822, 0.5051, 0.7186], ["O", 0.8189, 0.2987, 0.976], ["O", 0.3649, 0.7505, 0.9316], ["O", 0.0471, 0.6083, 0.2615], ["O", 0.5473, 0.6843, 0.1403], ["O", 0.0778, 0.9073, 0.0698], ["Ti", 0.9854, 0.4861, 0.152], ["O", 0.0841, 0.7144, 0.5344], ["O", 0.0605, 0.0988, 0.7752], ["O", 0.2553, 0.034, 0.3938], ["O", 0.1798, 0.2379, 0.6277], ["O", 0.4429, 0.8585, 0.4746], ["Zr", 0.1472, 0.0034, 0.2455], ["Zr", 0.2362, 0.5187, 0.2749], ["Zr", 0.6707, 0.8567, 0.9217], ["Zr", 0.9542, 0.7085, 0.405], ["O", 0.9806, 0.1369, 0.9893], ["Ti", 0.726, 0.6918, 0.1852], ["Zr", 0.0979, 0.7193, 0.7137], ["O", 0.0303, 0.8777, 0.3345], ["Ti", 0.9912, 0.1838, 0.6311], ["O", 0.4313, 0.2282, 0.038], ["Ti", 0.8756, 0.4838, 0.6665], ["O", 0.8068, 0.5617, 0.342], ["Ti", 0.8057, 0.891, 0.6816], ["O", 0.318, 0.005, 0.6661], ["O", 0.3025, 0.4675, 0.9579], ["Zr", 0.266, 0.3032, 0.0702], ["N", 0.9425, 0.3222, 0.7253], ["O", 0.8309, 0.8002, 0.5268], ["O", 0.1583, 0.2896, 0.9012], ["O", 0.7519, 0.4852, 0.7928], ["O", 0.9169, 0.3508, 0.2314], ["O", 0.7597, 0.784, 0.0607], ["Zr", 0.249, 0.1452, 0.7784], ["O", 0.3117, 0.894, 0.169], ["O", 0.4917, 0.1358, 0.2343], ["O", 0.5589, 0.9034, 0.2738], ["Zr", 0.0005, 0.966, 0.8962], ["Zr", 0.686, 0.1518, 0.5433], ["Ti", 0.908, 0.3544, 0.4092], ["O", 0.6004, 0.6863, 0.3673], ["O", 0.8202, 0.561, 0.1026], ["O", 0.7235, 0.5405, 0.5781], ["O", 0.5091, 0.8765, 0.8076], ["Zr", 0.6266, 0.6152, 0.7288]]}, "run_times": ["r²SCAN and HSE06 on the channel's crystal in our DFT code (8 atoms): 8 s on 16 vCPUs (Intel Xeon).", "melt, quench and vibrations of the glass with PET-MAD, 6 runs (99 atoms): 1,446 to 2,014 s each on 4 vCPUs (AMD EPYC).", "r²SCAN relaxation of the glass in our DFT code, 6 runs (99 atoms): 172 to 672 s each on 16 vCPUs (AMD EPYC).", "levels of the glass in our DFT code, once with HSE06 and twice with dielectric-dependent PBE0, 6 runs (99 atoms): 223 to 360 s each on 16 vCPUs (AMD EPYC, Intel Xeon).", "melt and quench of the insulator on the channel with PET-MAD, 10 runs (278 atoms): 1,147 to 1,935 s each on 16 vCPUs (AMD EPYC, Intel Xeon).", "r²SCAN relaxation of the stack in our DFT code, 10 runs (374 atoms): 203 to 492 s each on 16 vCPUs (AMD EPYC)."]}